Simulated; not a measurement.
{"material": "amorphous Ge₀.₉In₀.₁O₁.₉₅ on InGaP₂", "family": "amorphous insulators on silicon, germanium and other cubic channels", "design": {"channel": "InGaP2", "host": "Ge", "guest": "In", "share": 0.1, "nitrogen": 0}, "what": "one periodic stack of amorphous Ge₀.₉In₀.₁O₁.₉₅ and InGaP₂(001), with two interfaces", "formula": "Ga24In28Ge41O100P40", "method": "A stack is periodic, with two abrupt interfaces on InGaP₂(001), and has no native oxide, interlayer, hydrogen or fixed charge. Both of the channel's faces end in Ga and In. The insulator has just enough extra anions to take the electrons of the faces' cut bonds. The channel is an unstrained, ordered cell of eight atoms, and not a random alloy. The insulator was melted and quenched between the faces by the learned potential PET-MAD, with every mass set to 25 u, under restraints that keep the channel whole, its back bonds free of anions, the anions apart and the film unpolarised. Then r²SCAN relaxed it for up to about eight steps at one k-point, with the channel's inner planes held, and lined up the two sides by the potentials at their atoms. The insulator's edges are medians over 6 cells of the glass alone, which PET-MAD quenched and r²SCAN relaxed. They are from PBE0 with 1/ε∞ of exact exchange, in one snapshot of PET-MAD's zero-point and 300 K vibrations. The channel's edges are HSE06's at r²SCAN's lattice, with the valence edge raised as spin–orbit coupling raises r²SCAN's. The code is our DFT code, but for the channel's lattice and spin–orbit shift and the glass's ε∞, which are VASP's.", "check_against_measurements": {"summary": "This method failed its check, against internal photoemission from one group on 12 channels and photoemission from seven groups on silicon. Between channels, a change in the insulator's conduction edge over the channel's valence edge was 0.68 eV off (root mean square), where 0.5 was allowed and predicting no change gives 0.70. A change of insulator was 0.69 eV off for electrons, against 0.64, and 0.87 for holes, against 0.92. Without silica, both were about twice as far off as predicting no change. Against internal photoemission, the conduction edges of insulators other than silica lay 0.5 eV too low on silicon, on average, and 0.5 eV too high on germanium. Barriers for holes were 0.7 eV too high on average, and Al₂O₃'s and HfO₂'s on silicon 0.9 to 2.3 eV too high. Nine of the alloy channels weren't compared, SiGe among them. The channel's gap, which the barrier for electrons subtracts, is unchecked, as are the density, the permittivity and the bonds.", "properties": {}}, "caveats": ["The potential feels no long-range field, and it sets where the ions near the interface end up, and so the interface's dipole. Melting eight pairs again in r²SCAN moved their mean barriers by up to 0.7 eV, and the standard errors leave that out.", "A stack has a gap if r²SCAN gives it over 0.3 eV at its one k-point. The others are averaged in, and the mean is unsound if they are the majority.", "By our own rule, a cell is partly crystallised if its cations' strongest Bragg peak is over half a perfect crystal's. Glassy ones have 0.15 to 0.4 of it, and some lie between.", "The hybrid's gaps of these glasses can miss those of real films by about 2 eV either way. Silica's is 9.9 eV against a measured 8.9 (Afanas'ev and Stesmans, 2000)."], "this_stack": {"electron_barrier_ev": 0.814, "hole_barrier_ev": 3.716, "r2scan_gap_at_one_k_point_ev": 1.504}, "mean_of_all_stacks": {"electron_barrier_ev": 0.846, "hole_barrier_ev": 3.683, "percent_with_a_gap": 70.0}, "partly_crystallised": false, "strongest_bragg_peak_of_the_cations": 0.173, "mean_atom_of_the_channel_faces": {"bonds_to_insulator_anions": 2.375, "bonds_to_insulator_cations": 0.125, "bonds_along_the_face": 0.0, "share_with_under_four_bonds": 0.0}, "largest_force_left_ev_angstrom": 0.147, "quench_ps": 13.8, "structure_from_learned_potential": {"lattice_angstrom": [[11.355, 0.0, 0.0], [0.0, 11.355, 0.0], [0.0, 0.0, 34.262]], "sites_fractional": [["Ga", 0.0035, 0.0364, 0.4101], ["In", 0.2965, 0.2917, 0.4149], ["Ga", 0.0034, 0.4873, 0.4087], ["In", 0.2188, 0.7631, 0.4306], ["Ga", 0.5303, 0.0391, 0.4175], ["In", 0.7397, 0.2806, 0.4238], ["Ga", 0.4913, 0.5214, 0.4023], ["In", 0.7259, 0.7202, 0.4191], ["P", 0.1302, 0.3722, 0.371], ["P", 0.3973, 0.1333, 0.3742], ["P", 0.1026, 0.8737, 0.3778], ["P", 0.371, 0.6549, 0.3708], ["P", 0.6094, 0.3765, 0.3713], ["P", 0.8765, 0.1515, 0.3729], ["P", 0.6161, 0.8742, 0.3769], ["P", 0.8808, 0.622, 0.375], ["Ga", 0.0043, 0.252, 0.3311], ["In", 0.2505, 0.998, 0.3357], ["Ga", 0.9977, 0.7489, 0.333], ["In", 0.2573, 0.51, 0.3309], ["Ga", 0.5039, 0.2501, 0.3297], ["In", 0.7526, 0.0026, 0.3345], ["Ga", 0.502, 0.7563, 0.3313], ["In", 0.7489, 0.4984, 0.3311], ["P", 0.1144, 0.125, 0.29], ["P", 0.3856, 0.375, 0.29], ["P", 0.1144, 0.625, 0.29], ["P", 0.3856, 0.875, 0.29], ["P", 0.6144, 0.125, 0.29], ["P", 0.8856, 0.375, 0.29], ["P", 0.6144, 0.625, 0.29], ["P", 0.8856, 0.875, 0.29], ["Ga", 0.0, 0.0, 0.2486], ["In", 0.25, 0.25, 0.2486], ["Ga", 0.0, 0.5, 0.2486], ["In", 0.25, 0.75, 0.2486], ["Ga", 0.5, 0.0, 0.2486], ["In", 0.75, 0.25, 0.2486], ["Ga", 0.5, 0.5, 0.2486], ["In", 0.75, 0.75, 0.2486], ["P", 0.1144, 0.375, 0.2071], ["P", 0.3856, 0.125, 0.2071], ["P", 0.1144, 0.875, 0.2071], ["P", 0.3856, 0.625, 0.2071], ["P", 0.6144, 0.375, 0.2071], ["P", 0.8856, 0.125, 0.2071], ["P", 0.6144, 0.875, 0.2071], ["P", 0.8856, 0.625, 0.2071], ["Ga", 0.0, 0.25, 0.1657], ["In", 0.25, 0.0, 0.1657], ["Ga", 0.0, 0.75, 0.1657], ["In", 0.25, 0.5, 0.1657], ["Ga", 0.5, 0.25, 0.1657], ["In", 0.75, 0.0, 0.1657], ["Ga", 0.5, 0.75, 0.1657], ["In", 0.75, 0.5, 0.1657], ["P", 0.1144, 0.125, 0.1243], ["P", 0.3856, 0.375, 0.1243], ["P", 0.1144, 0.625, 0.1243], ["P", 0.3856, 0.875, 0.1243], ["P", 0.6144, 0.125, 0.1243], ["P", 0.8856, 0.375, 0.1243], ["P", 0.6144, 0.625, 0.1243], ["P", 0.8856, 0.875, 0.1243], ["Ga", 0.0032, 0.9921, 0.0841], ["In", 0.2475, 0.2541, 0.0828], ["Ga", 0.005, 0.4942, 0.0835], ["In", 0.2605, 0.7416, 0.0811], ["Ga", 0.503, 0.9958, 0.085], ["In", 0.7542, 0.2498, 0.0833], ["Ga", 0.4958, 0.5053, 0.0828], ["In", 0.7449, 0.7557, 0.0829], ["P", 0.1191, 0.3768, 0.0379], ["P", 0.3888, 0.1236, 0.0441], ["P", 0.1178, 0.8662, 0.0417], ["P", 0.385, 0.6159, 0.0346], ["P", 0.6291, 0.396, 0.0461], ["P", 0.8853, 0.1102, 0.0436], ["P", 0.5951, 0.8652, 0.0428], ["P", 0.887, 0.6208, 0.0473], ["Ga", 0.9974, 0.2402, 0.0058], ["In", 0.2385, 0.0123, 0.0058], ["Ga", 0.0052, 0.7269, 0.0048], ["In", 0.2519, 0.4912, 0.9876], ["Ga", 0.5112, 0.2605, 0.014], ["In", 0.7243, 0.0011, 0.0082], ["Ga", 0.5106, 0.7085, 0.984], ["In", 0.7582, 0.5242, 0.9968], ["O", 0.4895, 0.5228, 0.5057], ["O", 0.4284, 0.9183, 0.8827], ["O", 0.3841, 0.5968, 0.5854], ["Ge", 0.0116, 0.8151, 0.5403], ["O", 0.6009, 0.7244, 0.5751], ["Ge", 0.9815, 0.3369, 0.4848], ["O", 0.4248, 0.2911, 0.787], ["Ge", 0.6304, 0.5021, 0.4832], ["O", 0.3819, 0.0432, 0.7627], ["O", 0.3851, 0.443, 0.4376], ["Ge", 0.8571, 0.5764, 0.8037], ["O", 0.9113, 0.3789, 0.4404], ["Ge", 0.901, 0.1688, 0.8134], ["O", 0.6089, 0.582, 0.4364], ["O", 0.7638, 0.7528, 0.8965], ["O", 0.0922, 0.4381, 0.8444], ["O", 0.0178, 0.073, 0.8215], ["Ge", 0.5434, 0.2202, 0.5833], ["O", 0.2662, 0.4921, 0.7966], ["O", 0.7314, 0.931, 0.9517], ["O", 0.556, 0.6621, 0.6641], ["O", 0.6781, 0.7008, 0.9789], ["O", 0.2675, 0.7462, 0.9138], ["O", 0.1386, 0.107, 0.4274], ["Ge", 0.3543, 0.8697, 0.9237], ["Ge", 0.7429, 0.2688, 0.9642], ["Ge", 0.7867, 0.8094, 0.8483], ["Ge", 0.5088, 0.4343, 0.9435], ["Ge", 0.1117, 0.9675, 0.6729], ["Ge", 0.2034, 0.4769, 0.6432], ["O", 0.1276, 0.3007, 0.4736], ["O", 0.6762, 0.106, 0.4331], ["In", 0.7308, 0.745, 0.5329], ["In", 0.7295, 0.9743, 0.4717], ["O", 0.7763, 0.1176, 0.6676], ["O", 0.1543, 0.8623, 0.5557], ["O", 0.1967, 0.681, 0.8361], ["Ge", 0.8112, 0.9728, 0.6836], ["Ge", 0.0004, 0.975, 0.8613], ["O", 0.9338, 0.4821, 0.7009], ["O", 0.5154, 0.9838, 0.4681], ["O", 0.4423, 0.4786, 0.7186], ["O", 0.9619, 0.958, 0.6708], ["O", 0.8538, 0.5126, 0.8508], ["O", 0.88, 0.3481, 0.6345], ["O", 0.5726, 0.1426, 0.5403], ["O", 0.2014, 0.2841, 0.7665], ["O", 0.2516, 0.9803, 0.9445], ["O", 0.2054, 0.3506, 0.6738], ["O", 0.7334, 0.5772, 0.5093], ["Ge", 0.4517, 0.7321, 0.5738], ["Ge", 0.9757, 0.0705, 0.504], ["O", 0.8537, 0.6008, 0.9489], ["Ge", 0.7121, 0.6838, 0.6706], ["Ge", 0.4204, 0.4522, 0.5927], ["Ge", 0.3048, 0.3401, 0.9016], ["O", 0.8947, 0.7463, 0.5622], ["O", 0.0469, 0.0934, 0.8986], ["O", 0.9184, 0.0221, 0.4584], ["O", 0.4922, 0.3547, 0.5629], ["Ge", 0.1349, 0.5568, 0.8142], ["O", 0.2741, 0.3928, 0.6039], ["Ge", 0.7559, 0.04, 0.9151], ["Ge", 0.281, 0.337, 0.8058], ["O", 0.3935, 0.946, 0.6837], ["Ge", 0.7496, 0.1076, 0.7617], ["O", 0.171, 0.0215, 0.7169], ["O", 0.7435, 0.8386, 0.6687], ["O", 0.7663, 0.0857, 0.8131], ["O", 0.7188, 0.3538, 0.6961], ["O", 0.2368, 0.4515, 0.9288], ["Ge", 0.7905, 0.7618, 0.9463], ["Ge", 0.9204, 0.4921, 0.6498], ["O", 0.6053, 0.1553, 0.7536], ["O", 0.0069, 0.5981, 0.789], ["O", 0.7991, 0.4663, 0.7727], ["O", 0.665, 0.3581, 0.4722], ["O", 0.0995, 0.5787, 0.4417], ["O", 0.1818, 0.8352, 0.6584], ["Ge", 0.1532, 0.7485, 0.8789], ["O", 0.6653, 0.4002, 0.9503], ["Ge", 0.0953, 0.5701, 0.4935], ["Ge", 0.313, 0.9054, 0.6417], ["O", 0.9138, 0.2147, 0.5081], ["O", 0.7842, 0.9822, 0.734], ["Ge", 0.1931, 0.1545, 0.4726], ["O", 0.3363, 0.1932, 0.4658], ["Ge", 0.3609, 0.5432, 0.4788], ["O", 0.9932, 0.4676, 0.512], ["O", 0.872, 0.2098, 0.7637], ["O", 0.8609, 0.3344, 0.9895], ["Ge", 0.4803, 0.1452, 0.7836], ["Ge", 0.955, 0.4066, 0.8647], ["Ge", 0.162, 0.1083, 0.9292], ["O", 0.7297, 0.6145, 0.7163], ["O", 0.6399, 0.1765, 0.989], ["O", 0.8997, 0.2697, 0.8521], ["O", 0.3014, 0.5829, 0.6619], ["O", 0.1273, 0.0857, 0.5126], ["O", 0.4965, 0.0919, 0.8305], ["O", 0.2279, 0.8933, 0.474], ["O", 0.4873, 0.4341, 0.639], ["Ge", 0.7919, 0.472, 0.7217], ["Ge", 0.5534, 0.9848, 0.861], ["O", 0.4282, 0.3583, 0.9804], ["In", 0.2983, 0.2196, 0.6391], ["O", 0.9344, 0.8449, 0.8377], ["O", 0.853, 0.9825, 0.8827], ["O", 0.816, 0.1704, 0.9343], ["O", 0.3599, 0.1883, 0.6972], ["Ge", 0.326, 0.048, 0.7158], ["O", 0.6489, 0.8823, 0.8407], ["O", 0.4346, 0.1506, 0.6102], ["O", 0.6651, 0.2564, 0.6129], ["O", 0.811, 0.6013, 0.6399], ["O", 0.4865, 0.582, 0.9493], ["O", 0.4371, 0.8416, 0.9653], ["O", 0.6494, 0.9291, 0.5263], ["O", 0.1319, 0.899, 0.8745], ["O", 0.4586, 0.3709, 0.9005], ["O", 0.7682, 0.6985, 0.8117], ["O", 0.7671, 0.799, 0.471], ["Ge", 0.9985, 0.5675, 0.9328], ["O", 0.3703, 0.9967, 0.5363], ["O", 0.2141, 0.0443, 0.6377], ["O", 0.0609, 0.7172, 0.5024], ["O", 0.9148, 0.8159, 0.972], ["O", 0.9313, 0.9536, 0.5327], ["O", 0.0321, 0.668, 0.8963], ["O", 0.2358, 0.5201, 0.5084], ["Ge", 0.7576, 0.2679, 0.6533], ["Ge", 0.4546, 0.5459, 0.6735], ["In", 0.3172, 0.3506, 0.725], ["O", 0.1081, 0.1369, 0.9786], ["O", 0.279, 0.2061, 0.926], ["O", 0.4004, 0.8407, 0.608], ["O", 0.2731, 0.2931, 0.8542], ["O", 0.0623, 0.5262, 0.6314], ["O", 0.6171, 0.073, 0.8978], ["Ge", 0.5158, 0.012, 0.5194], ["O", 0.3532, 0.6778, 0.4566], ["Ge", 0.2758, 0.8776, 0.5216], ["O", 0.98, 0.4219, 0.9157], ["O", 0.0848, 0.603, 0.9751], ["O", 0.378, 0.7633, 0.5303]]}, "structure_after_r2scan": {"lattice_angstrom": [[11.355, 0.0, 0.0], [0.0, 11.355, 0.0], [0.0, 0.0, 34.262]], "sites_fractional": [["Ga", 0.9993, 0.0378, 0.4082], ["In", 0.2908, 0.2939, 0.4142], ["Ga", 0.9972, 0.493, 0.4078], ["In", 0.211, 0.7623, 0.4288], ["Ga", 0.525, 0.0405, 0.4161], ["In", 0.7324, 0.2829, 0.4241], ["Ga", 0.4854, 0.5244, 0.4024], ["In", 0.7187, 0.7219, 0.4197], ["P", 0.1251, 0.3757, 0.3711], ["P", 0.3931, 0.1374, 0.3733], ["P", 0.099, 0.8758, 0.3765], ["P", 0.3681, 0.6585, 0.3702], ["P", 0.6038, 0.3784, 0.3715], ["P", 0.872, 0.1561, 0.3726], ["P", 0.6119, 0.8759, 0.3766], ["P", 0.8755, 0.6281, 0.3749], ["Ga", 0.0031, 0.2528, 0.3309], ["In", 0.2496, 0.9985, 0.3354], ["Ga", 0.9965, 0.7492, 0.3322], ["In", 0.2564, 0.5097, 0.3309], ["Ga", 0.5028, 0.2509, 0.3293], ["In", 0.7523, 0.003, 0.3346], ["Ga", 0.5014, 0.7559, 0.3308], ["In", 0.748, 0.4984, 0.3316], ["P", 0.1144, 0.125, 0.29], ["P", 0.3856, 0.375, 0.29], ["P", 0.1144, 0.625, 0.29], ["P", 0.3856, 0.875, 0.29], ["P", 0.6144, 0.125, 0.29], ["P", 0.8856, 0.375, 0.29], ["P", 0.6144, 0.625, 0.29], ["P", 0.8856, 0.875, 0.29], ["Ga", 0.0, 0.0, 0.2486], ["In", 0.25, 0.25, 0.2486], ["Ga", 0.0, 0.5, 0.2486], ["In", 0.25, 0.75, 0.2486], ["Ga", 0.5, 0.0, 0.2486], ["In", 0.75, 0.25, 0.2486], ["Ga", 0.5, 0.5, 0.2486], ["In", 0.75, 0.75, 0.2486], ["P", 0.1144, 0.375, 0.2071], ["P", 0.3856, 0.125, 0.2071], ["P", 0.1144, 0.875, 0.2071], ["P", 0.3856, 0.625, 0.2071], ["P", 0.6144, 0.375, 0.2071], ["P", 0.8856, 0.125, 0.2071], ["P", 0.6144, 0.875, 0.2071], ["P", 0.8856, 0.625, 0.2071], ["Ga", 0.0, 0.25, 0.1657], ["In", 0.25, 0.0, 0.1657], ["Ga", 0.0, 0.75, 0.1657], ["In", 0.25, 0.5, 0.1657], ["Ga", 0.5, 0.25, 0.1657], ["In", 0.75, 0.0, 0.1657], ["Ga", 0.5, 0.75, 0.1657], ["In", 0.75, 0.5, 0.1657], ["P", 0.1144, 0.125, 0.1243], ["P", 0.3856, 0.375, 0.1243], ["P", 0.1144, 0.625, 0.1243], ["P", 0.3856, 0.875, 0.1243], ["P", 0.6144, 0.125, 0.1243], ["P", 0.8856, 0.375, 0.1243], ["P", 0.6144, 0.625, 0.1243], ["P", 0.8856, 0.875, 0.1243], ["Ga", 0.0033, 0.9915, 0.0837], ["In", 0.2475, 0.2528, 0.0825], ["Ga", 0.0043, 0.4946, 0.0832], ["In", 0.2595, 0.7419, 0.0807], ["Ga", 0.5037, 0.9945, 0.0846], ["In", 0.7541, 0.2489, 0.0834], ["Ga", 0.4959, 0.5047, 0.0826], ["In", 0.7452, 0.7552, 0.0826], ["P", 0.116, 0.3734, 0.0371], ["P", 0.3867, 0.1203, 0.0431], ["P", 0.1149, 0.8634, 0.04], ["P", 0.3832, 0.6135, 0.0336], ["P", 0.6274, 0.3933, 0.0451], ["P", 0.8833, 0.1085, 0.0427], ["P", 0.592, 0.8613, 0.042], ["P", 0.8853, 0.6188, 0.0456], ["Ga", 0.9939, 0.2372, 0.0041], ["In", 0.2365, 0.0093, 0.0041], ["Ga", 0.0025, 0.7238, 0.0022], ["In", 0.2487, 0.4862, 0.9872], ["Ga", 0.5083, 0.2576, 0.0131], ["In", 0.7203, 0.9992, 0.0078], ["Ga", 0.5055, 0.7013, 0.9822], ["In", 0.7569, 0.5173, 0.9956], ["O", 0.477, 0.5238, 0.5053], ["O", 0.4145, 0.9097, 0.8801], ["O", 0.3578, 0.601, 0.5863], ["Ge", 0.987, 0.8211, 0.5404], ["O", 0.5707, 0.7379, 0.5751], ["Ge", 0.9702, 0.3412, 0.4832], ["O", 0.398, 0.2863, 0.7867], ["Ge", 0.6198, 0.5048, 0.4841], ["O", 0.3566, 0.0428, 0.7613], ["O", 0.3743, 0.4479, 0.4366], ["Ge", 0.837, 0.5678, 0.8028], ["O", 0.9029, 0.3846, 0.4385], ["Ge", 0.8841, 0.1582, 0.8121], ["O", 0.6031, 0.583, 0.4366], ["O", 0.749, 0.7487, 0.8956], ["O", 0.0744, 0.4255, 0.8386], ["O", 0.0009, 0.0617, 0.8185], ["Ge", 0.5012, 0.2205, 0.5829], ["O", 0.2387, 0.4792, 0.7892], ["O", 0.7268, 0.925, 0.9513], ["O", 0.514, 0.6632, 0.6621], ["O", 0.6733, 0.6929, 0.9771], ["O", 0.2594, 0.7353, 0.9099], ["O", 0.1316, 0.1119, 0.4263], ["Ge", 0.3439, 0.8594, 0.9217], ["Ge", 0.738, 0.2638, 0.9623], ["Ge", 0.7723, 0.8025, 0.8474], ["Ge", 0.5042, 0.4285, 0.9418], ["Ge", 0.0757, 0.9701, 0.6732], ["Ge", 0.1606, 0.4824, 0.6429], ["O", 0.1169, 0.3064, 0.4727], ["O", 0.669, 0.1076, 0.4331], ["In", 0.7058, 0.7522, 0.5338], ["In", 0.7215, 0.9772, 0.4721], ["O", 0.738, 0.114, 0.6643], ["O", 0.1288, 0.872, 0.5552], ["O", 0.1829, 0.6691, 0.8322], ["Ge", 0.7747, 0.9719, 0.6822], ["Ge", 0.9887, 0.9658, 0.8594], ["O", 0.8936, 0.4846, 0.6988], ["O", 0.497, 0.9876, 0.466], ["O", 0.3969, 0.4843, 0.7183], ["O", 0.9258, 0.9602, 0.6696], ["O", 0.8392, 0.5011, 0.8491], ["O", 0.8382, 0.3478, 0.6329], ["O", 0.5413, 0.1458, 0.5406], ["O", 0.1715, 0.2667, 0.7682], ["O", 0.2406, 0.9677, 0.9426], ["O", 0.1633, 0.3578, 0.6742], ["O", 0.716, 0.5834, 0.512], ["Ge", 0.4212, 0.7376, 0.5744], ["Ge", 0.9646, 0.0733, 0.5009], ["O", 0.8476, 0.5927, 0.9462], ["Ge", 0.6701, 0.6823, 0.6693], ["Ge", 0.3793, 0.4538, 0.593], ["Ge", 0.2985, 0.3295, 0.9024], ["O", 0.8686, 0.7595, 0.5637], ["O", 0.0426, 0.0848, 0.895], ["O", 0.9105, 0.021, 0.4555], ["O", 0.4479, 0.355, 0.5628], ["Ge", 0.114, 0.5493, 0.8103], ["O", 0.2303, 0.4005, 0.6032], ["Ge", 0.7465, 0.0328, 0.9143], ["Ge", 0.2534, 0.3268, 0.8061], ["O", 0.3569, 0.9559, 0.6822], ["Ge", 0.7244, 0.1045, 0.7621], ["O", 0.1362, 0.024, 0.7169], ["O", 0.7074, 0.8363, 0.668], ["O", 0.7473, 0.0779, 0.8126], ["O", 0.683, 0.3498, 0.6959], ["O", 0.2267, 0.4383, 0.929], ["Ge", 0.7844, 0.7553, 0.9451], ["Ge", 0.8775, 0.4924, 0.6479], ["O", 0.5815, 0.1549, 0.7537], ["O", 0.9846, 0.5896, 0.7857], ["O", 0.7701, 0.464, 0.7712], ["O", 0.6603, 0.3625, 0.4728], ["O", 0.0886, 0.5871, 0.4418], ["O", 0.1468, 0.8396, 0.6575], ["Ge", 0.1435, 0.7376, 0.8758], ["O", 0.6597, 0.3932, 0.9473], ["Ge", 0.0814, 0.5754, 0.4936], ["Ge", 0.2762, 0.9128, 0.6407], ["O", 0.8994, 0.2167, 0.5038], ["O", 0.7515, 0.9812, 0.7325], ["Ge", 0.1827, 0.1611, 0.4718], ["O", 0.3265, 0.1988, 0.4659], ["Ge", 0.3497, 0.5471, 0.4781], ["O", 0.9799, 0.4705, 0.5109], ["O", 0.8504, 0.2016, 0.7627], ["O", 0.8569, 0.3313, 0.9865], ["Ge", 0.4556, 0.1423, 0.7833], ["Ge", 0.9422, 0.3964, 0.8631], ["Ge", 0.1541, 0.0978, 0.9274], ["O", 0.6849, 0.609, 0.7144], ["O", 0.6357, 0.1723, 0.9875], ["O", 0.8851, 0.2602, 0.8503], ["O", 0.2586, 0.5895, 0.6607], ["O", 0.1146, 0.0898, 0.5111], ["O", 0.4801, 0.0821, 0.8288], ["O", 0.2022, 0.8887, 0.4732], ["O", 0.4401, 0.4324, 0.6401], ["Ge", 0.7538, 0.4704, 0.7207], ["Ge", 0.5405, 0.9771, 0.8597], ["O", 0.424, 0.3527, 0.9788], ["In", 0.2576, 0.2257, 0.6397], ["O", 0.9194, 0.8366, 0.8359], ["O", 0.8423, 0.9778, 0.8808], ["O", 0.807, 0.1651, 0.9315], ["O", 0.3194, 0.1962, 0.6975], ["Ge", 0.2908, 0.0543, 0.7159], ["O", 0.635, 0.8748, 0.8385], ["O", 0.3895, 0.1535, 0.6092], ["O", 0.6206, 0.2594, 0.6133], ["O", 0.7664, 0.5998, 0.6378], ["O", 0.4804, 0.5762, 0.9468], ["O", 0.429, 0.8317, 0.9625], ["O", 0.6306, 0.9363, 0.525], ["O", 0.1203, 0.8874, 0.8707], ["O", 0.4504, 0.3639, 0.8991], ["O", 0.751, 0.6909, 0.8112], ["O", 0.753, 0.8016, 0.472], ["Ge", 0.9926, 0.559, 0.9311], ["O", 0.3494, 0.9966, 0.5334], ["O", 0.174, 0.05, 0.6374], ["O", 0.0368, 0.7175, 0.5048], ["O", 0.9146, 0.8083, 0.9672], ["O", 0.9097, 0.9602, 0.5295], ["O", 0.0244, 0.6527, 0.8922], ["O", 0.2232, 0.5259, 0.5073], ["Ge", 0.7174, 0.2661, 0.6525], ["Ge", 0.4107, 0.5493, 0.6732], ["In", 0.2715, 0.3572, 0.7265], ["O", 0.1025, 0.1312, 0.9762], ["O", 0.2764, 0.19, 0.9232], ["O", 0.3652, 0.8481, 0.6074], ["O", 0.2571, 0.292, 0.8548], ["O", 0.0191, 0.5283, 0.6298], ["O", 0.6067, 0.0621, 0.8964], ["Ge", 0.4949, 0.015, 0.5169], ["O", 0.3477, 0.6818, 0.4557], ["Ge", 0.2502, 0.8801, 0.5209], ["O", 0.9741, 0.4133, 0.9131], ["O", 0.0809, 0.5974, 0.9723], ["O", 0.3459, 0.7613, 0.5307]]}, "definitions": "The barrier for holes is the channel's valence edge less the insulator's, and that for electrons is the insulator's conduction edge less the channel's. By our own rule, the glass's valence edge passes over one filled level for every 20 anions, which in oxides usually puts it 0.2 to 0.7 eV under the highest, and with nitrogen can put it further. Its conduction edge passes over up to as many empty levels that are spread over fewer than ten atoms.", "run_times": ["r²SCAN and HSE06 on the channel's crystal in our DFT code (8 atoms): 85 s on 16 vCPUs (Intel Xeon).", "melt, quench and vibrations of the glass with PET-MAD, 6 runs (115 atoms): 875 to 4,370 s each on 4 vCPUs (AMD EPYC, Intel Xeon).", "r²SCAN relaxation of the glass in our DFT code, 6 runs (115 atoms): 143 to 921 s each on 16 vCPUs (AMD EPYC, Intel Xeon).", "levels of the glass in our DFT code, once with HSE06 and twice with dielectric-dependent PBE0, 6 runs (115 atoms): 534 to 955 s each on 16 vCPUs (AMD EPYC, Intel Xeon).", "melt and quench of the insulator on the channel with PET-MAD, 10 runs (233 atoms): 832 to 1,341 s each on 16 vCPUs (AMD EPYC, Intel Xeon).", "r²SCAN relaxation of the stack in our DFT code, 10 runs (233 atoms): 201 to 411 s each on 16 vCPUs (AMD EPYC, Intel Xeon)."]}